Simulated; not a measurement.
{"material": "amorphous Ge₃₁As₂₂S₂₆Se₂₁", "nominal_atomic_percent": {"As": 22.0, "Ge": 31.0, "S": 26.0, "Se": 21.0}, "how_its_cells_were_made": "A learned potential (a NEP) cooled 6 melts of about 100 atoms (starting temperature 1200 K) at 0.7 K/ps, under 0.3 GPa, and another, PET-MAD, annealed them. VASP, in r²SCAN+rVV10 without spin, then relaxed each glass's atoms and volume at 0 K. The melts were cooled under a load, which was chosen to bring six trial glasses near their measured densities. So fast a quench leaves more disorder than a real glass has, and the composition may really crystallise or unmix.", "cell": "Number 3 of 6. One cell's values scatter about the glass's.", "atoms_in_the_cell": {"As": 22, "Ge": 31, "S": 26, "Se": 21}, "structure": {"method": "A learned potential's quench, last relaxed in r²SCAN+rVV10 by our DFT code.", "cubic_cell_side_angstrom": 13.814, "positions_angstrom": {"As": [[10.65, 1.9, 2.75], [12.58, 12.79, 12.12], [4.06, 12.84, 6.93], [3.48, 6.3, 1.23], [8.68, 0.39, 2.63], [11.85, 12.71, 0.63], [5.37, 6.73, 7.87], [5.28, 6.9, 13.44], [1.93, 5.22, 6.69], [11.96, 1.39, 0.68], [9.82, 11.79, 13.29], [2.2, 13.72, 5.54], [11.57, 10.52, 11.89], [9.34, 6.41, 6.66], [3.46, 3.46, 7.49], [1.78, 12.11, 3.67], [0.41, 8.8, 8.67], [4.55, 4.07, 1.28], [0.86, 10.09, 4.78], [3.1, 10.77, 7.82], [5.88, 4.7, 4.77], [5.73, 4.37, 7.26]], "Ge": [[9.04, 8.01, 10.94], [3.65, 6.96, 6.14], [1.77, 4.28, 4.44], [1.9, 12.62, 10.22], [4.28, 1.48, 12.02], [4.01, 10.06, 11.09], [6.92, 12.7, 10.78], [0.73, 2.5, 8.94], [2.91, 2.7, 0.01], [11.34, 3.25, 9.66], [10.45, 5.22, 4.81], [5.24, 11.94, 4.98], [11.93, 2.31, 6.4], [4.03, 3.5, 3.62], [0.94, 4.05, 12.92], [3.0, 9.38, 5.81], [8.67, 0.51, 8.7], [11.2, 8.97, 5.07], [5.36, 1.42, 3.71], [1.1, 10.19, 12.88], [3.44, 4.41, 9.78], [11.13, 7.4, 8.12], [9.96, 4.06, 1.74], [12.42, 5.98, 3.37], [9.37, 1.14, 11.93], [13.47, 11.34, 6.51], [8.14, 0.1, 5.12], [0.12, 1.19, 2.26], [9.72, 5.37, 12.1], [7.49, 9.35, 0.3], [4.43, 9.2, 13.38]], "S": [[12.63, 1.5, 9.92], [2.23, 1.14, 1.58], [0.96, 12.47, 12.62], [7.03, 7.33, 1.04], [2.51, 9.65, 0.68], [3.88, 6.61, 9.59], [4.91, 13.14, 3.1], [10.27, 7.43, 12.73], [4.52, 9.96, 4.26], [0.41, 13.45, 6.86], [6.54, 0.24, 8.82], [11.67, 4.48, 11.49], [12.61, 7.89, 6.44], [9.09, 8.39, 5.66], [1.78, 9.35, 10.87], [4.97, 6.72, 4.34], [8.36, 5.94, 10.41], [5.74, 10.68, 0.61], [13.08, 10.7, 8.67], [8.99, 5.52, 3.12], [9.56, 13.05, 10.27], [9.74, 0.25, 6.76], [6.38, 1.38, 5.71], [13.55, 13.02, 3.29], [1.27, 4.32, 10.48], [9.99, 3.14, 5.42]], "Se": [[9.39, 10.32, 1.31], [11.76, 8.26, 2.91], [2.5, 1.14, 10.12], [12.84, 7.26, 9.85], [11.27, 11.29, 5.49], [4.08, 12.39, 11.44], [5.03, 9.83, 8.93], [7.54, 11.63, 5.39], [13.71, 2.78, 4.28], [8.98, 2.74, 9.66], [12.2, 4.43, 7.81], [7.08, 0.66, 12.54], [0.98, 6.29, 3.36], [1.98, 6.23, 13.16], [12.11, 4.96, 1.21], [7.45, 9.56, 11.72], [9.71, 9.18, 9.0], [7.06, 2.09, 2.16], [12.85, 9.41, 13.6], [8.56, 3.96, 13.61], [5.12, 3.66, 11.22]]}}, "density": {"method": "The volume that VASP's r²SCAN+rVV10 gave after the learned potential's quench.", "known_error": "It was about 4% under the measured density in 32 chalcogenide glasses and films.", "g_per_cm3": 4.03}, "thermal_conductivity": {"method": "Calculated by the harmonic theory of Allen and Feldman, in r²SCAN+rVV10 without spin, by our plane-wave PAW DFT code. That relaxed the cell's atoms again at its volume, to 0.003 eV/Å, and found its force constants by perturbation theory, at 300 eV and Γ. They were interpolated to 4×4×4 wavevectors. The long-ranged forces of the Born charges are left out in this cell, where the filled and empty levels at that k-point, which may be a defect's, lie within 0.5 eV, and the levels there are smeared by 0.05 eV. A mode's diffusivity sums its couplings to the others by the heat flux, and we gave that sum's delta function a Gaussian's standard deviation of 0.51 meV, which is four spacings of the lower half of the modes. The modes have Bose–Einstein statistics, and the structure is frozen at every temperature. Anharmonicity, the long free paths of sound waves, any electrons' heat and a film's interfaces are left out.", "known_error": "It usually reads low, and it failed its check on changes. For about 35 chalcogenide glasses and films at room temperature, it gave a median of about 0.75 of the measured value, and 0.6 to 1.15 for eight in ten. Most bulk selenides read about 0.7, as did Ge₂Sb₂Te₅, the best-measured film, while one laboratory's films and two Te-rich glasses mostly read high. It followed the changes among bulk Ge–Ga–Se glasses, but among like tellurides it did worse than assuming none. Other temperatures are unchecked, and many such glasses soften or crystallise below 600 K.", "at_300_k_w_per_m_k": 0.178, "along_x_y_and_z_at_300_k_w_per_m_k": [0.167, 0.201, 0.168], "by_temperature_w_per_m_k": {"100 K": 0.158, "150 K": 0.169, "200 K": 0.174, "250 K": 0.177, "300 K": 0.178, "400 K": 0.18, "500 K": 0.181, "600 K": 0.181}}, "run_times": ["r²SCAN+rVV10 relaxation, perturbation theory and Allen–Feldman sums in our DFT code (100 atoms): 812 s on 16 vCPUs (AMD EPYC)."]}